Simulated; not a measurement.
{"formula": "Ba4In2P", "space_group": "I4/mmm", "property": "plasma frequency and Fermi velocity", "method": {"name": "r²SCAN", "program": "The DFT code and BoltzTraP2 26.3.1", "known_error": "In our tests on 28 metals, its plasma frequencies missed the measured ones by 13% in the median and were mostly too high, most of all in the magnets Fe and FeSn, at 1.7 and 2.6 times the measured."}, "notes": ["BoltzTraP2 interpolated the bands from 210 irreducible k-points. The sums over the Fermi surface are at 300 K, without spin–orbit coupling. The plasma frequency is Drude's, unscreened. All electrons are taken to have one mean free path λ, which isn't calculated. Correlations that make electrons heavier are left out.", "These are the figures of the magnetic order that is given, and can change much with that order."], "caution": "The crystal's structure or ground state is in some doubt; see the notes after the results.", "structure": {"cell": {"a": 5.491, "c": 17.793}, "sites": [["Ba", "8g", 0, 0.5, 0.1109], ["In", "4e", 0, 0, 0.2577], ["P", "2a", 0, 0, 0]], "relaxed_in": "r²SCAN", "starting_structure": "a calculated one from the Alexandria database"}, "values": {"plasma_frequency_eV": 2.99, "rms_fermi_velocity_1e5_m_per_s": 4.86, "resistivity_times_mean_free_path_1e-16_ohm_m2": 30.9, "lowest_plasma_frequency_eV": 1.59, "highest_plasma_frequency_eV": 3.48, "resistivity_times_mean_free_path_along_best_axis_1e-16_ohm_m2": 23.3, "resistivity_times_mean_free_path_along_worst_axis_1e-16_ohm_m2": 90.1, "spin_polarisation_of_current_percent": 5}, "ground_state": {"method": "r²SCAN", "program": "dft", "energy_above_hull_meV_per_atom": 95, "magnetic_order": "ferromagnetic", "kind_of_order_is_decided_in_this_method": false}, "notes_on_the_results": {"notes": ["The plasma frequency is 3.48 eV in the ab plane and 1.59 along c, with a root mean square of 2.99.", "The resistivity times λ is 23.3 × 10⁻¹⁶ Ω m² in the ab plane and 90.1 along c, with a harmonic mean of 30.9.", "The mean plasma frequency is 2.17 eV for the majority spin and 2.06 eV for the minority spin, which add in squares. In these sums the two spins have 0.14 and 0.41 states per eV and atom, with root-mean-square velocities of 7.02 and 3.87 × 10⁵ m/s. With one relaxation time, the current's spin polarisation is 5%, in favour of the majority spin.", "The remaining notes are on the crystal's structure and ground state.", "The magnetic order is undecided, since the lowest states are too close to rank with confidence. DFT often gives a metal weak moments that the real one lacks, so this one's may not be real."]}, "run_times": {"this_property": ["r²SCAN single point with band energies, 5 runs (7 atoms, 392 k-points, spin-polarised): from 9 s (bands at 38 k-points) to 41 s (bands at 320 k-points) on 16 vCPUs, summing to 2.1 min.", "BoltzTraP2, band interpolation and Boltzmann transport, 3 runs (7 atoms, 9 bands): from 4 s (38 irreducible k-points) to 5 s (87 irreducible k-points) on 4 vCPUs (AMD EPYC), summing to 13 s.", "Together these used 35 vCPU-minutes."]}}